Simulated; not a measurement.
{"formula": "PaMn2Si2C", "space_group": "P4/mmm", "property": "Bader charges", "method": {"name": "r²SCAN, with Bader's analysis of the density", "program": "our DFT code", "known_error": "In our tests on over 100 crystals, our DFT code's and VASP's mean charges of an element differed by 0.01 e in the median, and by about 0.3 e at most, in perchlorates, where our DFT code's match a calculation with all the electrons."}, "notes": ["A Bader charge is not an oxidation state: in a salt it's usually smaller, and in an alloy it also counts how the atoms share the space.", "Our own script averages the atoms' charges, and gives any maximum of the density on a bond between two like atoms of a non-metal or metalloid to those atoms.", "Electrons between the atoms, as in an electride, count as an atom's unless the density has a maximum there.", "The values leave out spin–orbit coupling.", "The remaining notes are on the crystal's structure and ground state.", "Few compounds of Pa have been made, so a missing competing phase is likelier than usual.", "DFT can miss strong correlation in the 5f bands of protactinium, so the real states at the Fermi level may be quite different.", "r²SCAN can give a metal moments that are too large, or that the real one lacks, and can choose the wrong order."], "caution": "The crystal's structure or ground state is in some doubt; see the notes after the results.", "values": {"mean_charges_e": {"Pa": 1.75, "Mn": 0.56, "Si": -0.7, "C": -1.47}, "mean_basin_volumes_Å3": {"Pa": 19.3, "Mn": 10.2, "Si": 16.2, "C": 10.3}}, "structure": {"cell": {"a": 3.998, "c": 5.166}, "sites": [["Pa", "1a", 0, 0, 0], ["Mn", "2e", 0, 0.5, 0.5], ["Si", "2h", 0.5, 0.5, 0.2245], ["C", "1b", 0, 0, 0.5]], "relaxed_in": "r²SCAN", "starting_structure": "a calculated one from the Alexandria database"}, "ground_state": {"method": "r²SCAN", "program": "our DFT code", "energy_above_hull_meV_per_atom": 4, "magnetic_order": "antiferromagnetic"}, "notes_on_the_results": {"notes": ["The remaining notes are on the crystal's structure and ground state.", "In its magnetic order, a distortion strains the crystal by up to 0.3%, which is averaged out in the structure that is given."]}, "run_times": {"this_property": ["Our DFT code, r²SCAN single point with Bader charges (12 atoms, 576 k-points, spin-polarised): 77 s on 16 vCPUs (Intel Xeon)."]}}